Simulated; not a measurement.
{"formula": "Pr2PdGa12", "space_group": "P4/nbm", "property": "orbital make-up of the electronic states", "method": {"name": "r²SCAN, with Löwdin's projections of the states", "program": "our DFT code", "known_error": "In our tests on 61 crystals, our DFT code and VASP agreed within 0.05 eV on a centre and 1 point on a share nine times in ten, but another choice of orbitals often changes a share by 10 to 60% of itself, and typically moves a centre by 0.1 eV, or by 0.3 for an early metal's d and 0.7 for a metal's p."}, "notes": ["Our DFT code projects the states on free atoms' orbitals, made orthogonal by Löwdin's method, and our own script averages over energy, so counts and shares are approximate.", "A shell's centre is the mean energy of the middle 80% of its filled states, over all its element's atoms, and its marks are the means around their 10% and 90% points. Its count includes its share of the bonds, so a formally empty shell has one too.", "Energies are from the Fermi level, and states are counted down to −12 eV, or −17 for Pr 5d, Ga 4s and Ga 4p. A shell may have gaps between its marks, so its centre is a mean and needn't be a level. Weight in a distant band can pull a mark far out, and the centre too.", "Densities of states are of both spins, and are converged to about 5%, except beside narrow peaks and in dips. Those at the Fermi level are averaged over about 0.1 eV, so beside a steep edge they take in its tail.", "The rest of the states lies in shells that aren't named, such as most elements' outer s, or in no orbital, as between the atoms. Most metals' empty p shells aren't projected on, so their neighbours' counts and shares take in part of that weight.", "The d shell of Pr is wide enough to take in part of the neighbours' states, so its weight in the filled states and at the Fermi level can be too high.", "The remaining notes are on the crystal's structure and ground state.", "Pr is calculated as trivalent, with its 4f electrons held in the core, so their moment and levels are left out. Its PAW file is pslibrary's, regenerated with an added f projector that was set by agreement with VASP."], "structure": {"origin_choice": 2, "cell": {"a": 6.114, "c": 15.4}, "sites": [["Pr", "4h", 0.75, 0.25, 0.246], ["Pd", "2c", 0.75, 0.25, 0], ["Ga", "4g", 0.25, 0.25, 0.1852], ["Ga", "4g", 0.25, 0.25, 0.3449], ["Ga", "8m", 0.0003, 0.9997, 0.0881], ["Ga", "8m", 0.0777, 0.9223, 0.5695]], "relaxed_in": "r²SCAN", "starting_structure": "a calculated one from the Materials Project"}, "values": {"filled_shells": {"Pr 5d": {"electrons_per_atom": 2.2, "centre_eV": -2.68, "lower_mark_eV": -7.3, "upper_mark_eV": -0.6}, "Pd 4d": {"electrons_per_atom": 9.2, "centre_eV": -4.3, "lower_mark_eV": -6.0, "upper_mark_eV": -2.7}, "Ga 4s": {"electrons_per_atom": 1.0, "centre_eV": -6.64, "lower_mark_eV": -10.0, "upper_mark_eV": -2.3}, "Ga 4p": {"electrons_per_atom": 2.0, "centre_eV": -3.68, "lower_mark_eV": -8.5, "upper_mark_eV": -0.9}}, "states_at_the_fermi_level_per_eV_per_atom": 0.25, "mean_states_per_eV_per_atom_in_ranges_from_the_fermi_level": {"−1.5 to 0 eV": 0.34, "−0.3 to 0 eV": 0.22, "0 to 0.3 eV": 0.21, "0 to 1.5 eV": 0.33}, "shares_at_the_fermi_level_percent": {"Ga 4p": 55, "Pr 5d": 20, "Ga 4s": 19, "Pd 4d": 3, "the rest": 4}, "states_at_the_fermi_level_per_eV_per_atom_of_its_element": {"Pr 5d": 0.37, "Pd 4d": 0.12, "Ga 4s": 0.058, "Ga 4p": 0.17}}, "ground_state": {"method": "r²SCAN", "program": "our DFT code", "energy_above_hull_meV_per_atom": 0, "magnetic_order_without_4f_moments": "none"}, "notes_on_the_results": {"notes": ["Within 1.5 eV of the Fermi level the density of states, per eV and atom and averaged over about 0.1 eV, is highest (0.57) at +1.45 eV. Within 1.5 eV of the Fermi level it is lowest (0.18) at −0.25 eV."]}, "run_times": {"this_property": ["Our DFT code, r²SCAN single point with density of states (30 atoms, 108 k-points, 605-point k-mesh for the density of states): 1.7 min on 16 vCPUs (AMD EPYC)."]}}